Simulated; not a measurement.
{"step": "cyclo[CCHCH2CH(O)CHCH]* + O* → cyclo[CCHCHCH(O)CHCH]* + OH*", "face": "Ru(10-15)", "about": "Part of a network of reactions for the thermal atomic layer deposition of Ru on itself. The slab was cut from the crystal at rev-vdW-DF2's lattice (a = 2.711, c = 4.276 Å), and is 7.2 Å thick, with its lowest 50% of atoms held. It has narrow (0001) terraces, between steps of both close-packed sorts. In rev-vdW-DF2's tests of this slab with Cl, CO and an adatom, a finer k-mesh than the energies' moved an energy of adsorption by up to 0.01 eV (0.6%), a wider cell (where the site was the same) by 0.01 eV (0.6%), and more held layers by 0.13 eV (7.0%), where the percentages are of those energies' mean size.", "method": "Plane-wave PAW DFT in our DFT code. rev-vdW-DF2 made the structures and vibrations, from starts that learned potentials proposed, and r²SCAN+rVV10, optB88-vdW and RPBE are single points on those structures. optB88-vdW is close kin to rev-vdW-DF2, so their agreement shows little, and RPBE has no dispersion, so it binds large fragments too weakly. A star marks what is adsorbed. Each fragment is alone in its cell on a clean face, where a film that grows is crowded and rough. Energies are electronic, with no zero-point energy unless they say so. The slab is Ru80, with its lowest 40 atoms held, in a cell of 1.35 nm² by 25 Å, with a dipole correction. Its k-mesh is 2×2 shifted for structures and 3×3 for energies, which are extrapolated from a Gaussian smearing of 0.2 eV. Each energy had a search for lower electronic states. rev-vdW-DF2's also tested for a magnet, and the other methods have spin only where it found one. Wavenumbers are with the slab held still, so by the reduced mass the stretch of a bond to one of its atoms is too low, by up to about half where that atom is much the lighter. Reactants and products are each at their lowest found, and apart, from runs that aren't among those timed here. Atoms count as bonded within 1.22 times the sum of their covalent radii plus 0.1 Å, and hollows of different stacking aren't told apart.", "search": "The learned potential PET-MAD began 18 scans and 40 guesses with the bonds half made, and refined the lowest, which it also tried at 24 other places. Another learned potential climbed from 32 copies of the lowest tops. DFT tried 2 of the lowest paths, and a lower one may exist. Moves between sites and conformers are taken to be faster than the step. One calculator jumped between all these structures, which is the likely cause of any warning on its trajectory's energy.", "known_errors": ["Against 15 barriers of small molecules on Ru, Rh, Ir and NiAl, derived from measurements (three are those of functionals that match molecular beams, one of them RPBE), the mean absolute error was 0.41 eV (46% of the mean size) in rev-vdW-DF2, 0.50 (55%) in r²SCAN+rVV10, 0.35 (39%) in optB88-vdW and 0.16 (18%) in RPBE. On average rev-vdW-DF2 put the 7 from the gas 0.56 eV (77%) too low, the 5 splittings on the surface 0.29 eV (31%) too low and the 3 recombinations 0.28 eV (22%) too high. In rev-vdW-DF2, 29 differences between them of over 0.2 eV (0.87 on average) were 58% off, and 86% had the right sign. So rev-vdW-DF2 missed our pass mark (0.2 eV and 25%, with differences under 50% off and 85% right in sign). RPBE met it. Trends between faces are barely tested. No measured case had a halogen, a precursor or a large ligand, or was on Mo or a silicide.", "A random 162 steps were searched again on PET-MAD alone, about three times as hard and from another seed. In rev-vdW-DF2 its top was over 0.1 eV lower (about 14% of a typical barrier) in 24, and that much higher in 11. Only 10 of the lower ones were converged saddles that lead to the products, and those were at most 0.5 eV lower.", "As a test of the program alone, VASP made r²SCAN+rVV10 single points on the same structures for 1099 steps of smaller fragments without spin. Its barriers differed from our DFT code's by a mean 0.004 eV (0.6% of their mean size), and by at most 0.03."], "outcome": "The top is a saddle that was converged on DFT's forces, with a negative curvature along its mode. DFT relaxations from its two sides gave the structures before and after it. Those could stop at 0.05 eV/Å, so either may be a shelf and no true minimum.", "top_above_the_reactants_eV": {"rev-vdW-DF2": 1.7, "r²SCAN+rVV10": 1.88, "optB88-vdW": 1.71, "RPBE": 1.71, "range": "0.18 eV, 10% of their mean size (0.18 eV without RPBE)"}, "reaction_energy_eV": {"rev-vdW-DF2": -0.2, "r²SCAN+rVV10": -0.14, "optB88-vdW": -0.18, "RPBE": -0.24, "range": "0.10 eV, 53% of their mean size (0.06 eV without RPBE)", "signs": "agree"}, "rates": {"about": "By transition-state theory, at kT/h over the highest in free energy of the top and the two sides, with no tunnelling, diffusion or count of equivalent paths. Where two fragments meet, a constant is per site, and is to be multiplied by both coverages. The adsorbate's atoms vibrate harmonically on a rigid slab, with imaginary modes and those under 50 cm⁻¹ raised to that, which understates the entropy of what is loosely bound.", "°C": [200, 300, 400], "forward": {"rev-vdW-DF2_zero_point_change_to_the_top_eV": -0.15, "rev-vdW-DF2_prefactor_over_the_top_at_300_°C_per_s": "1.0e+13", "log10_rate_constant_per_s": {"rev-vdW-DF2": [-3.5, -0.6, 1.5], "r²SCAN+rVV10": [-5.5, -2.2, 0.1], "optB88-vdW": [-3.7, -0.7, 1.4], "RPBE": [-3.7, -0.7, 1.4], "range": [2.0, 1.6, 1.4], "range_without_RPBE": [2.0, 1.6, 1.4]}}, "backward": {"rev-vdW-DF2_zero_point_change_to_the_top_eV": -0.15, "rev-vdW-DF2_prefactor_over_the_top_at_300_°C_per_s": "3.6e+12", "log10_rate_constant_per_s": {"rev-vdW-DF2": [-6.0, -2.7, -0.4], "r²SCAN+rVV10": [-7.4, -3.9, -1.4], "optB88-vdW": [-6.0, -2.8, -0.5], "RPBE": [-6.7, -3.3, -0.9], "range": [1.4, 1.2, 1.0], "range_without_RPBE": [1.4, 1.2, 1.0]}}}, "in_rev-vdW-DF2": {"apart": {"cyclo[CCHCH2CH(O)CHCH]*": "O to 2 Ru; C to 1 Ru (×2); C to 2 Ru; C to 3 Ru", "O*": "O to 2 Ru", "OH*": "O to 2 Ru", "cyclo[CCHCHCH(O)CHCH]*": "O to 1 Ru; C to 1 Ru (×4); C to 2 Ru"}, "along_the_path": {"before": {"eV_against_the_top_on_the_structures_mesh": -1.13, "parting_C11–H12_Å": 1.1, "forming_H12–O14_Å": 2.34, "bonded": "O to 2 Ru (×2); C to 1 Ru (×3); C to 2 Ru"}, "top": {"eV_against_the_top_on_the_structures_mesh": 0.0, "parting_C11–H12_Å": 1.49, "forming_H12–O14_Å": 1.15, "bonded": "O to 2 Ru (×2); C to 1 Ru (×3); C to 2 Ru"}, "after": {"eV_against_the_top_on_the_structures_mesh": -1.25, "parting_C11–H12_Å": 2.93, "forming_H12–O14_Å": 0.99, "bonded": "O to 1 Ru; C to 1 Ru (×4); C to 2 Ru; O to 2 Ru"}}, "at_the_top": {"bonds_to_the_slab_Å": {"O1–Ru(s)": [2.06, 2.15], "C4–Ru(s)": [2.31], "C6–Ru(s)": [2.19], "C8–Ru(s)": [2.09, 2.5], "C9–Ru(s)": [2.42], "O14–Ru(s)": [1.94, 2.08]}, "own_bonds_Å": {"O1–C2": 1.5, "C2–C4": 1.5, "C4–C6": 1.41, "C6–C8": 1.45, "C8–C9": 1.45, "C2–C11": 1.51, "C9–C11": 1.44, "H12–O14": 1.15}, "bader_charge_e": -1.61, "bader_charges_e": {"O1": -0.91, "C2": 0.41, "C4": -0.12, "C6": -0.14, "C8": -0.28, "C9": -0.11, "C11": -0.15, "O14": -0.93}, "work_function_eV": {"clean": 4.87, "with_it": 4.61}, "d_band_centre_of_the_bonded_atoms_when_clean_eV": -1.45, "largest_move_of_a_slab_atom_Å": 0.13, "wavenumbers_cm-1": "1188i 114 132 196 225 234 278 326 374 400 410 482 498 505 556 588 627 686 742 798 821 841 893 923 938 968 1075 1107 1119 1174 1234 1254 1307 1313 1339 1386 1407 2588 2926 3001 3006 3030", "structure_Å": "O1 0.00 0.00 1.66; C2 1.33 0.30 2.28; H3 1.23 -0.10 3.30; C4 2.34 -0.49 1.50; H5 2.43 -1.56 1.76; C6 3.42 0.12 0.85; H7 4.36 -0.48 0.67; C8 3.44 1.55 0.57; C9 2.59 2.36 1.42; H10 2.88 3.41 1.56; C11 1.65 1.78 2.35; H12 0.37 2.42 1.97; H13 1.62 2.23 3.35; O14 -0.63 2.70 1.46; Ru(s) -0.48 1.18 0.05; Ru(s) -0.18 -1.40 0.04; Ru(s) 1.87 0.07 -0.69; Ru(s) 3.90 1.79 -1.46; Ru(s) 1.60 2.83 -0.74; Ru(s) -0.70 4.05 0.07"}}, "run_times": ["a search for a fragment's poses with the learned potential PET-MAD (93 atoms): 728 s on 16 vCPUs (AMD EPYC).", "a search for a step's saddles with the learned potential PET-MAD (94 atoms): 1,849 s on 16 vCPUs (Intel Xeon).", "rev-vdW-DF2 search for a saddle and its ends in our DFT code, with the learned potential PET-MAD choosing the steps, 2 runs (94 atoms): 1,113 to 1,498 s each on 16 vCPUs (AMD EPYC, Intel Xeon).", "rev-vdW-DF2 relaxation of a slab in our DFT code (80 atoms): 45 s on 16 vCPUs (AMD EPYC).", "rev-vdW-DF2 single point on a slab in our DFT code, with a search for lower electronic states, 3 runs (80 to 94 atoms): 31 to 1,345 s each on 16 vCPUs (AMD EPYC, Intel Xeon).", "r²SCAN+rVV10 single point on a slab in our DFT code, with a search for lower electronic states, 2 runs (80 to 94 atoms): 170 to 892 s each on 16 vCPUs (AMD EPYC, Intel Xeon).", "optB88-vdW single point on a slab in our DFT code, with a search for lower electronic states, 2 runs (80 to 94 atoms): 45 to 88 s each on 16 vCPUs (AMD EPYC).", "RPBE single point on a slab in our DFT code, with a search for lower electronic states, 2 runs (80 to 94 atoms): 39 to 139 s each on 16 vCPUs (AMD EPYC, Intel Xeon).", "searches for saddles and their ends with a learned potential, and not DFT (94 atoms): 25 s on one shared H100.", "rev-vdW-DF2 force constants of an adsorbate by finite differences in our DFT code, 3 runs (94 atoms): 1,054 to 2,248 s each on 16 vCPUs (Intel Xeon)."]}